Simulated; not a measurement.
{"formula": "PdCuZnIn", "space_group": "F-43m", "property": "Bader charges", "method": {"name": "r²SCAN, with Bader's analysis of the density", "program": "our DFT code", "known_error": "In our tests on over 100 crystals, our DFT code's and VASP's mean charges of an element differed by 0.01 e in the median, and by about 0.3 e at most, in perchlorates, where our DFT code's match a calculation with all the electrons."}, "notes": ["A Bader charge is not an oxidation state: in a salt it's usually smaller, and in an alloy it also counts how the atoms share the space.", "Our own script averages the atoms' charges, and gives any maximum of the density on a bond between two like atoms of a non-metal or metalloid to those atoms.", "Electrons between the atoms, as in an electride, count as an atom's unless the density has a maximum there."], "structure": {"cell": {"a": 6.243}, "sites": [["Pd", "4a", 0, 0, 0], ["Cu", "4b", 0.5, 0.5, 0.5], ["Zn", "4c", 0.25, 0.25, 0.25], ["In", "4d", 0.75, 0.75, 0.75]], "relaxed_in": "r²SCAN", "starting_structure": "a calculated one from the Open Quantum Materials Database"}, "values": {"mean_charges_e": {"Pd": -0.71, "Cu": -0.1, "Zn": 0.32, "In": 0.49}, "mean_basin_volumes_Å3": {"Pd": 18.2, "Cu": 13.6, "Zn": 12.9, "In": 16.1}}, "ground_state": {"method": "r²SCAN", "program": "our DFT code", "energy_above_hull_meV_per_atom": 94, "magnetic_order": "none"}, "run_times": {"this_property": ["Our DFT code, r²SCAN single point with Bader charges (4 atoms, 15×15×15 k-mesh): 13 s on 4 vCPUs (AMD EPYC)."]}}